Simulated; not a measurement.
{"formula": "Eu2Ni2Al3", "space_group": "C2/m", "property": "Mössbauer parameters", "of": {"nucleus": "151Eu"}, "method": {"name": "r²SCAN", "program": "dft", "known_error": "In our tests its isomer shifts missed 26 measured ones by 1.3 mm/s on average, of a range of 14."}, "notes": ["The parameters are for atoms at rest. Velocities are for the γ ray of 21.54 keV. The coupling is eQVzz, for the ground level's tabulated quadrupole moment Q of +903 mb (Stone, IAEA, INDC(NDS)-0833, 2021).", "The isomer shift is against EuF₃, from the density at the nucleus by a straight line that is fitted to the measured shifts of 26 sites. It spreads the shifts of Eu(II) about half as widely again as they are measured. For Eu(III) it has held only in oxides and a fluoride. Beside Cl and Br, r²SCAN left that ion partly divalent, and its shift 4 mm/s too low. We haven't compared this nucleus's calculated couplings with measured ones.", "Spin–orbit coupling is left out, which can move the gradients at and beside Eu. In our tests it moved some heavy elements' by next to nothing, and Bi's in Bi₂Se₃ by over half.", "The gradients are those of the magnetic state, whose order, uneven filling of the orbitals or slight distortion can give a site a gradient or an asymmetry that the structure's symmetry forbids.", "In a metal, Eu that is really trivalent or of intermediate valence can come out too nearly divalent, with a shift that is several mm/s too low.", "The remaining notes are on the crystal's structure and ground state.", "r²SCAN puts Eu's filled 4f levels too high, which narrows the gap of a compound of divalent Eu or closes it, and its volume can be 5% too small.", "r²SCAN can choose the wrong magnetic order in a metal."], "values": {"sites": {"Eu": {"isomer_shift_mm_per_s": -5.7, "quadrupole_coupling_mm_per_s": -24.03, "Vzz_1e21_V_per_m2": -19.1, "asymmetry": 0.72, "Vzz_axis": "at 12° to its shortest bond (to Ni)"}}}, "structure": {"cell": {"a": 10.802, "b": 4.067, "c": 7.203, "beta": 121.01}, "sites": [["Eu", "4i", 0.3626, 0, 0.2279], ["Ni", "4i", 0.3799, 0, 0.7944], ["Al", "2a", 0, 0, 0], ["Al", "4i", 0.1561, 0, 0.4355]], "relaxed_in": "r²SCAN", "starting_structure": "a calculated one from the Alexandria database"}, "ground_state": {"method": "r²SCAN", "program": "dft", "energy_above_hull_meV_per_atom": 41, "magnetic_order": "ferromagnetic"}, "notes_on_the_results": {"notes": ["No hyperfine field is given, since in our tests at Eu and Gd its contact part was 3 to 8 times the whole measured field."]}, "run_times": {"this_property": ["r²SCAN single point with electric field gradients, 2 runs (7 atoms, spin-polarised): 64 s (3,267 k-points) and 71 s (1,536 k-points) on 16 vCPUs."]}}